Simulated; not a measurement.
{"property": "binding of a point defect to a dislocation", "host": "GaP", "host_structure": "zinc-blende", "dislocation": "perfect 60° dislocation", "burgers_vector": "1/2⟨110⟩, 3.86 Å long", "line": "⟨110⟩", "glide_plane": "{111}", "core": "Ga core", "form": "glide set, with a 5/7 ring and a single period (rings as seen along the line)", "defect": "Mn in place of Ga", "series": ["Substitutes for Ga, and its vacancy, at the perfect 60° dislocation (Ga core) in GaP, by defect", "Mn in place of Ga at the dislocations of GaP, by dislocation"], "definition": "The defect's energy in the perfect crystal less that at its best place found at the core, each over the same cell without it, so that a positive value means attraction. The defect is defined by the atoms added and removed, and may take any shape. The main value has the Fermi level at the middle of each method's own gap, and on each side the charge that HSE06 makes stable there, among those found. The cores' own bands keep their filling.", "cell": "A periodic cell of 576 atoms, 15.4 Å long along the line, has two straight dislocations of opposite sign. Each lies 19 Å from the nearest other, and the cell was strained to cancel its mean stress, except along the line. They were begun undissociated, and the cell is too small for widely split partials. The two cores are chemically unlike, and can carry opposite charges, which shifts each one's electrostatic potential. One dislocation takes the defect.", "method": "Plane-wave PAW DFT in our DFT code, at 0 K, with no vibrations or spin–orbit coupling. Every run has a cutoff of 330 eV (the middle of its fade, and below the program's default for many elements) and Gaussian smearing of 0.01 eV. r²SCAN relaxed the structures, at its own lattice. The values in HSE06 and a dielectric-dependent r²SCAN hybrid (10.7% exact exchange, which is 1/ε∞ in r²SCAN) are single points on those. Each supercell's energy follows our DFT code's search for lower electronic states, magnetic ones included. The reference is a perfect supercell of 576 atoms with the same length along the line. Forces are under 0.02 eV/Å, at the k-point (¼, ¼, ¼). Charged cells have Kumagai and Oba's correction, with r²SCAN's static permittivity (a mean of 11.4), and the two cells are aligned by the potential at the atoms farthest from the cores. A charge counts only where our own test finds its carriers bound to the defect, and not spread through the cell or along a core. A carrier that only a hybrid's own relaxation would trap is missed.", "search": "At the core the learned potential PET-OMat made 56 relaxations, from unlike sites and from random leaps. At each charge of the main search another learned potential relaxed 35 starts. DFT relaxed 26 structures: the lowest of those and some sites picked for their strain or bonding, and at other charges its own lowest and some with a bond opened. The perfect crystal was searched likewise, with 6 in DFT.", "known_errors": "This kind of calculation missed its small check against measurements. In Si, r²SCAN binds neutral O 44% and neutral B 90% more strongly than measured, and neutral Au 53% more weakly, though measurements average over sites. A weaker check of sites, mostly against images of nitride alloys, passed with 9 of 10: in eight cases in GaN, AlN and diamond (four from one experiment) r²SCAN puts the solute on the observed side of the core, as its size alone would, and in GaN it picks the dislocation that gathers more Al, but not the one that gathers more Mg. Binding energies in other hosts, and the charge levels, are unchecked. In 15 repeats, a cell with 1.8 times the atoms changed r²SCAN's binding by 0.025 eV (3%) on average, and by up to 0.08 eV (20%) for a charged dopant in GaAs. In 5, a longer line changed it by 0.016 eV (1%) on average. In 29 random cases, two searches from different seeds, one twice as wide and neither with exchanges of atoms, gave main values within 0.05 eV in 25. For a vacancy and an interstitial in SiC they differed by 0.6 and 0.7 eV (19 and 66%). In 6 cases the energy at some charge differed by over 0.1 eV, so the other charges and the levels are less sure. On 67 bindings in 14 semiconductors, r²SCAN in VASP differed by 0.024 eV (2%) on average, and at most by 0.18 eV (43%), for Cu in InP. That leaves out five in which VASP ended in another spin state, and those in which it gave no value. In 58 tests of r²SCAN, PBEsol and RPBE on small cells, these settings gave forces within 0.5% of those at 600 eV with the default cores.", "doubts": ["A charged defect's binding here includes the electrostatic potential of a charged line, which depends on the distance to the other core, and in a real crystal on its screening."], "charge": {"at_the_core": -1, "in_the_perfect_crystal": -1}, "binding_energy_eV": {"r²SCAN": 0.64, "HSE06": 0.72, "dielectric-dependent r²SCAN hybrid": 0.71}, "agreement": "All find attraction. They span 0.08 eV, or 12% of their mean size.", "by_charge": {"+2": {"r²SCAN at the core": "leaves holes in a band", "r²SCAN in the perfect crystal": "4 P at 2.36 Å, 2.0 μB, and metastable, as freeing carriers to a band gains 0.14 eV"}, "+1": {"r²SCAN at the core": "not calculated", "r²SCAN in the perfect crystal": "4 P at 2.36–2.37 Å, 3.0 μB"}, "0": {"r²SCAN at the core": "3 P + 3 Ga at 2.41–2.86 Å, 4.0 μB", "r²SCAN in the perfect crystal": "4 P at 2.38 Å, 4.0 μB", "binding_eV": {"r²SCAN": 0.68, "HSE06": 0.89}}, "−1": {"r²SCAN at the core": "4 P at 2.44–2.56 Å, 5.0 μB", "r²SCAN in the perfect crystal": "4 P at 2.40 Å, 5.0 μB", "binding_eV": {"r²SCAN": 0.64, "HSE06": 0.72}}, "−2": {"r²SCAN at the core": "4 P at 2.44–2.56 Å, 4.0 μB, but not stable while the clean core is neutral, so the core itself may hold these carriers", "r²SCAN in the perfect crystal": "leaves electrons in a band"}, "−3": {"r²SCAN at the core": "4 P at 2.44–2.56 Å, 5.0 μB, but not stable while the clean core is neutral, so the core itself may hold these carriers", "r²SCAN in the perfect crystal": "not calculated"}}, "charge_levels": {"about": "Transitions between the charges that count, in eV above the perfect crystal's valence edge, so with no shallow, hydrogen-like ones. HSE06 has only the charges that r²SCAN makes stable, or nearly so, in or near its gap, at the core or in the crystal. The core's are given only within the window in which the clean core stays neutral, as judged by the clean array's bands and by opening or forming a bond to trap two carriers, with like trials of one. Here it's narrowed by a deeper trap, which separate runs found by relaxing a guest's charged form without the guest.", "r²SCAN": {"crystal's_gap": 1.85, "in_the_perfect_crystal": {"+1/0": 0.01, "0/−1": 0.26}, "window": [0.22, 1.11], "at_the_core": {"0/−1": 0.31}, "binding_eV_with_the_Fermi_level_at_the_window's_ends": [0.68, 0.64]}, "HSE06": {"crystal's_gap": 2.23, "in_the_perfect_crystal": {"0/−1": 0.23}, "window": [0.28, 1.47], "at_the_core": {"0/−1": 0.4}, "binding_eV_with_the_Fermi_level_at_the_window's_ends": [0.84, 0.72]}}, "by_place": {"about": "r²SCAN's binding at each unlike place that it relaxed, with the charge 0 there and in the perfect crystal. It leaves out 2 where the defect didn't hold that charge or the other dislocation changed, which may be lower.", "columns": ["x from the core's middle (Å)", "y", "the clean site's volume (% over the crystal's)", "nearest atoms", "binding (eV)"], "rows": [[0.3, 0.8, 18.7, "3 P + 3 Ga at 2.41–2.86 Å", 0.68], [-1.5, 3.8, -6.7, "4 P at 2.30–2.35 Å", 0.52], [2.3, 0.9, 0.0, "3 P + 1 Ga at 2.31–2.48 Å", 0.28], [-9.1, -8.9, 0.2, "4 P at 2.38 Å", 0.1, "between the dislocations"]]}, "structures_in_r²SCAN": {"about": "Of the main states. Atoms are given in Å from the guest, with z along the line, and at the core y normal to {111}. The crystal's nearest neighbours are 2.36 Å apart. A Löwdin charge depends on its basis, and suits only a comparison of the two places.", "clean_core": {"period_ang": 3.86, "in_7.71_ang_of_line": {"rings_of_3_4_5_or_7_atoms": {"5": 2, "7": 6}, "atoms_without_their_four_usual_neighbours": {"Ga bonded to 1 Ga and 2 P": 2, "Ga bonded to 1 Ga and 3 P": 2}}, "shortest_and_longest_bonds_ang": {"Ga–P": [2.28, 2.56], "Ga–Ga": [2.41, 2.41]}, "least_and_greatest_bond_angle_deg": [93, 143]}, "at_the_core": {"ang_from_the_core's_middle": 3.3, "side": "away from the extra half-plane (stretched)", "clean_site's_Voronoi_volume_percent_over_the_crystal's": 10.5, "clean_site's_neighbours": {"P": 4}, "electron's_potential_energy_at_the_clean_site_over_the_far_atoms'_eV": -0.31, "nearest_atoms": "4 P at 2.44–2.56 Å", "ang_off_its_site": 0.13, "host_atoms_that_moved_over_0.3_bonds": 0, "Lowdin_charge_e": 1.09, "moment_added_to_the_cell_muB": 5.0, "guest's_Hirshfeld_moment_muB": 4.39, "charge_correction_eV": 0.06, "atoms": ["Mn 0.00 0.00 0.00", "P 1.22 -0.89 -1.91", "P 1.25 -0.86 1.93", "P 0.83 2.32 0.28", "P -2.43 -0.71 -0.34", "Ga -0.10 3.30 -1.60", "Ga 0.16 -0.04 -3.83", "Ga 0.18 -0.03 3.84", "Ga 1.07 -3.23 1.89", "Ga -2.40 -3.13 -0.23", "Ga 1.07 -3.25 -1.99", "Ga -0.09 3.33 2.19", "Ga 3.54 -0.15 -1.86", "Ga -3.70 -0.07 1.53", "Ga 3.56 -0.15 2.01"]}, "in_the_perfect_crystal": {"nearest_atoms": "4 P at 2.40 Å", "ang_off_its_site": 0.0, "host_atoms_that_moved_over_0.3_bonds": 0, "Lowdin_charge_e": 1.06, "moment_added_to_the_cell_muB": 5.0, "guest's_Hirshfeld_moment_muB": 4.25, "charge_correction_eV": 0.06, "atoms": ["Mn 0.00 0.00 0.00", "P 1.13 -0.80 -1.95", "P 1.13 -0.80 1.95", "P 0.00 2.40 0.00", "P -2.26 -0.80 0.00", "Ga 0.02 -0.02 -3.85", "Ga 0.02 -0.02 3.85", "Ga -3.35 -0.02 -1.91", "Ga -1.10 3.16 -1.91", "Ga -3.34 -0.02 1.91", "Ga -1.10 3.16 1.91", "Ga 2.21 3.16 0.00", "Ga -2.24 -3.13 0.00", "Ga 3.33 -0.02 -1.94", "Ga 1.13 -3.13 -1.94", "Ga 3.33 -0.02 1.94", "Ga 1.13 -3.13 1.94"]}}, "run_times": ["r²SCAN relaxation of the host alone in the dipole's cell, with a search for lower electronic states, in our DFT code (576 atoms): 45 s on one H100.", "a search of a defect's sites and shapes, with the learned potential PET-OMat, 2 runs (576 atoms): 99 to 200 s each on 16 vCPUs (Intel Xeon).", "r²SCAN relaxation of the defect in the dipole's cell, with a search for lower electronic states, in our DFT code, 26 runs (576 atoms): 81 to 226 s each on one H100.", "relaxations with a learned potential, and not DFT, 10 runs (576 atoms): 3 to 8 s each on one shared H100.", "r²SCAN relaxation of the host after the guest has left, in the dipole's cell, with a search for lower electronic states, in our DFT code, 4 runs (576 atoms): 46 to 53 s each on one H100.", "HSE06 single point of the defect in the dipole's cell, with a search for lower electronic states, in our DFT code, 4 runs (576 atoms): 186 to 209 s each on one H100.", "HSE06 single point of the host alone in the dipole's cell, with a search for lower electronic states, in our DFT code (576 atoms): 85 s on one H100.", "r²SCAN relaxation of carriers that the clean core traps, in the dipole's cell, with a search for lower electronic states, in our DFT code, 6 runs (576 atoms): 64 to 160 s each on one H100.", "HSE06 single point of carriers that the clean core traps, in the dipole's cell, with a search for lower electronic states, in our DFT code, 2 runs (576 atoms): 90 to 91 s each on one H100.", "dielectric-dependent r²SCAN hybrid single point of the defect in the dipole's cell, with a search for lower electronic states, in our DFT code (576 atoms): 213 s on one H100.", "dielectric-dependent r²SCAN hybrid single point of the host alone in the dipole's cell, with a search for lower electronic states, in our DFT code (576 atoms): 116 s on one H100.", "r²SCAN relaxation of the host alone in the perfect supercell, with a search for lower electronic states, in our DFT code (576 atoms): 35 s on one H200.", "r²SCAN relaxation of the defect in the perfect supercell, with a search for lower electronic states, in our DFT code, 2 runs (576 atoms): 87 to 110 s each on one H100.", "r²SCAN relaxation of the defect in the perfect supercell, with a search for lower electronic states, in our DFT code, 4 runs (576 atoms): 66 to 100 s each on one H200.", "HSE06 single point of the defect in the perfect supercell, with a search for lower electronic states, in our DFT code, 4 runs (576 atoms): 196 to 309 s each on one H200.", "HSE06 single point of the host alone in the perfect supercell, with a search for lower electronic states, in our DFT code (576 atoms): 79 s on one H200.", "dielectric-dependent r²SCAN hybrid single point of the defect in the perfect supercell, with a search for lower electronic states, in our DFT code (576 atoms): 192 s on one H200.", "dielectric-dependent r²SCAN hybrid single point of the host alone in the perfect supercell, with a search for lower electronic states, in our DFT code (576 atoms): 112 s on one H200."]}